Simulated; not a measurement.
{"property": "migration barrier, by several methods", "host": "Ga2O3", "host_structure": "β-phase", "defect": "interstitial Ge", "charge": 4, "unpaired_electrons": 0, "definition": "The highest point of the lowest path that was found on which the guest can travel without end in at least one direction, counted from the defect's lowest form (a form is a relaxed local minimum), at a fixed charge and spin. As for diffusion in equilibrium, the path needn't pass through that form, though a guest that starts there has to get out of it first. The guest may take a host atom's site while that atom stays beside it (within 3.3 Å for the lowest form, unless the path has a lower one, and about 4.5 Å on the way, or 0.3 Å more in the larger cell). It leaves out the energy to form the defect, and any trapping at others. That path is r²SCAN's, for travel along [0 0 1]. A rough first look in r²SCAN tried the charges +4, +2 and 0. This one was taken as the lowest of those over part of the gap. It needn't be the stable one at a given Fermi level.", "in_every_method": "The structures are r²SCAN's, in fixed supercells on the host's r²SCAN lattice, and the other methods' values are at those. A method shares the doubts of those that it builds on. There is no zero-point, thermal or spin–orbit term, and the two functionals have no added dispersion term. The values are for supercells with no spin polarisation, and a state with opposite moments on two parts of the defect can be lower. A charged cell has a uniform background, and no correction, which would nearly cancel in a barrier.", "check_against_measurements": "The only measured barriers of interstitials in oxides were of H, Li and He in TiO₂, SnO₂ and In₂O₃. The methods agreed far better with each other than with those. The search can miss a lower form or path, which no later method would mend, and a measured barrier can include trapping or be along a harder direction.", "methods": [{"method": "r²SCAN", "program": "dft", "how": "Plane-wave PAW DFT, on the host's r²SCAN lattice, with the supercell fixed and all atoms free. Forms were relaxed from many starts and joined by climbing-image elastic bands, in r²SCAN at 420 eV, in 90 sites with one mean-value k-point. The search then went on from its low forms and hops in 240 sites with one mean-value k-point. In all it took 197 relaxations and 201 bands in r²SCAN. r²SCAN's barrier is from single points on the deciding structures, at 520 eV with 2×2×2 k-points. Those runs were made earlier, and aren't among the times below.", "known_error": "It missed 5 measured barriers in oxides by 0.42 eV on average (at worst 1.16 too low).", "doubts": ["Some of these results are doubtful; see the notes after them."], "barrier_eV": 0.88, "notes_on_the_results": {"doubts": ["In r²SCAN a form with the displaced host atom further from the guest, or the host further rearranged, lies up to 0.1 eV below the lowest compact form. It isn't the zero here, so the barrier may be too low by that much, or the defect may break up before it travels."]}}, {"method": "HSE06", "program": "dft", "how": "r²SCAN's value, plus the change from r²SCAN to HSE06 in self-consistent single points, in 90 sites at 520 eV with one mean-value k-point.", "known_error": "It missed 5 measured barriers in oxides by 0.44 eV on average (at worst 1.17 too low).", "doubts": ["Some of these results are doubtful; see the notes after them."], "barrier_eV": 0.88, "notes_on_the_results": {"doubts": ["r²SCAN's value in the smaller cell, where this and the later corrections are taken, differs from the larger cell's by 0.27 eV."]}}, {"method": "RPA+ on r²SCAN's orbitals", "program": "dft", "how": "r²SCAN's value, plus the change from r²SCAN to exact exchange with random-phase correlation and a local short-range correction, evaluated once on r²SCAN's orbitals. That is for the whole cell of 90 sites at 500 eV, without the cores' correlation, at the one k-point (½, ½, 0).", "known_error": "It missed 5 measured barriers in oxides by 0.47 eV on average (at worst 1.16 too low). Another k-point moved its change by up to 0.24 eV in a test with a small gap, and by 0.03 or less in four others.", "barrier_eV": 0.9, "each_run_with_its_scf": ["21.8 minutes on 32 vCPUs, with 24 GiB", "22.3 minutes on 32 vCPUs, with 24 GiB"]}, {"method": "RPA+ on HSE06's orbitals", "program": "dft", "how": "HSE06's value, plus the change from HSE06 to exact exchange with random-phase correlation and a local short-range correction, evaluated once on HSE06's orbitals. That is for the whole cell of 90 sites at 500 eV, without the cores' correlation, at the one k-point (½, ½, 0).", "known_error": "It missed 5 measured barriers in oxides by 0.47 eV on average (at worst 1.16 too low). Other k-points moved its change by up to 0.05 eV in five hops in Si and Ge.", "barrier_eV": 0.89, "each_run_with_its_scf": ["29.4 minutes on 32 vCPUs, with 34 GiB", "29.5 minutes on 32 vCPUs, with 34 GiB"]}, {"method": "CCSD(T) embedded in RPA+", "program": "dft", "how": "The value in RPA+ on HSE06's orbitals, plus the change when coupled cluster with singles, doubles and perturbative triples replaces it for a region around the defect, in the same cell and at the same k-point. It keeps about 8 to 11 virtual natural orbitals for each occupied one, with an MP2 correction for more. The rest of the crystal stays in RPA+.", "known_error": "It missed 5 measured barriers in oxides by 0.46 eV on average (at worst 1.13 too low). A larger region or more virtual orbitals moved it by up to 0.03 eV in five simple closed-shell hops.", "why_null": "It wasn't run, since a region of whole shells, with all the nearest neighbours of the atoms that change, would have over about 48 occupied orbitals, the limit that was set for these machines' memory.", "barrier_eV": null}], "structures": {"about": "r²SCAN's places in the smaller cell, in Å, of the atoms near the change, at the minimum and then at the saddle, where like atoms are paired by nearness. The saddle needn't lie beside the minimum, so the arrows needn't show a single hop, and an atom's periodic image may be nearer to the guest than the place that is shown.", "unit_cell_ang": [[12.255, 0.0, 0.0], [0.0, 3.039, 0.0], [-1.386, 0.0, 5.64]], "supercell_ang": [[0.0, -9.117, 0.0], [7.513, -4.558, -5.64], [10.869, 0.0, 5.64]], "atoms": ["Ge 0.00 0.00 0.00 → -0.02 0.00 -1.26", "Ga 2.03 0.00 2.15 → 0.64 0.00 1.75", "Ga -4.28 0.00 -0.84 → -4.85 0.00 -0.28", "O 1.07 0.00 3.60 → 1.19 0.00 3.47", "O 0.30 1.38 -1.28 → 0.41 1.67 -1.47", "O 0.30 -1.38 -1.28 → 0.41 -1.67 -1.47", "O -5.96 0.00 -1.48 → -6.02 0.00 -1.62", "O -1.85 0.00 -0.32 → -1.66 0.00 -0.46", "O 1.85 0.00 0.32 → 1.57 0.00 0.10", "O -4.11 -1.50 0.35 → -4.10 -1.54 0.40", "O -4.11 1.49 0.35 → -4.10 1.54 0.40", "O -0.30 -1.38 1.28 → -0.30 -1.55 1.40", "O -0.30 1.38 1.28 → -0.29 1.55 1.40", "O 3.42 1.36 2.19 → 3.46 1.49 2.11", "O 3.42 -1.36 2.19 → 3.46 -1.49 2.11", "O -6.42 0.00 1.30 → -6.20 0.00 1.20", "O -3.42 -1.36 -2.19 → -3.53 -1.53 -2.29", "O -3.42 1.36 -2.19 → -3.53 1.54 -2.29", "O -1.07 0.00 -3.60 → -1.02 0.00 -3.13", "Ga 4.28 0.00 0.84 → 4.05 0.00 1.05", "Ga -2.03 0.00 -2.15 → -2.57 0.00 -2.11", "O 2.64 0.00 -2.20 → 2.44 0.00 -2.20", "Ga -5.47 -1.51 1.68 → -5.43 -1.61 1.83", "Ga -5.47 1.52 1.67 → -5.43 1.61 1.83", "Ga 2.24 -1.55 -1.14 → 2.32 -1.58 -1.02", "Ga 2.24 1.55 -1.14 → 2.32 1.58 -1.02", "Ga -2.24 -1.55 1.14 → -2.17 -1.58 1.11", "Ga -2.24 1.55 1.14 → -2.17 1.58 1.11", "Ga -6.90 -1.57 -1.65 → -7.00 -1.58 -1.77", "Ga -6.90 1.57 -1.65 → -7.00 1.58 -1.77", "Ga 0.65 -2.97 1.62 → 0.72 -3.06 1.70", "Ga 0.65 2.97 1.62 → 0.72 3.06 1.70", "Ga -3.89 -3.07 -1.00 → -3.94 -3.05 -1.06", "Ga -3.89 3.07 -1.00 → -3.94 3.05 -1.06", "O -2.63 0.00 2.20 → -2.52 0.00 2.14", "Ga -0.65 2.98 -1.62 → -0.76 3.09 -1.67", "Ga -0.65 -2.97 -1.62 → -0.76 -3.09 -1.67", "Ga 0.75 -1.55 4.67 → 0.78 -1.52 4.60", "Ga 0.75 1.55 4.67 → 0.78 1.52 4.61"]}, "run_times": ["r²SCAN single point, in the DFT code, 2 runs (91 atoms): 10 to 11 s each on 16 vCPUs (AMD EPYC).", "HSE06 single point, in the DFT code, 2 runs (91 atoms): 44 to 47 s each on 16 vCPUs (AMD EPYC).", "RPA+ single point on r²SCAN's orbitals, in the DFT code, 2 runs (91 atoms): 1,309 to 1,338 s each on 32 vCPUs (AMD EPYC).", "RPA+ single point on HSE06's orbitals, in the DFT code, 2 runs (91 atoms): 1,767 to 1,773 s each on 32 vCPUs (AMD EPYC)."]}